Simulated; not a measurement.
{"property": "binding energies and charge levels of a defect pair", "host": "wurtzite GaN", "formula": "GaN", "space_group": "P6_3mc", "defect": "Sn on a site of Ga next to an interstitial H", "symbol": "Sn_Ga–H_i", "method": "The defects' values and the gaps are calculated by DFT, and not measured. The main ones are the hybrid HSE06's, with r²SCAN's beside them where those were obtained. The program is the DFT code, a plane-wave PAW code, at 420 eV, with one mean-value k-point in each supercell. In every functional the cell is held at r²SCAN's lattice, and the host's sites and the distances between them are r²SCAN's. At each charge r²SCAN relaxed many starts in the small cell (sites, bonds made or broken, spins and random moves), and the best of those in the main cell. HSE06 then relaxed the best few at the charges that might be stable, with further starts where a carrier might settle on one atom. Charged cells have Kumagai and Oba's correction (Phys. Rev. B 89, 195205), by our own code, with the static permittivity. Band edges are the perfect crystal's in the same functional, a hybrid's from a coarse mesh plus r²SCAN's change to a fine one, and they aren't shifted to the measured gap. As a check of the size, r²SCAN's lowest structures were relaxed again in the large cell. There is no spin–orbit coupling, dispersion term or vibrational energy. Each run's spin is collinear and fixed. Open shells with no net spin were tried only on dangling bonds in a covalent crystal, or where some moments had turned over by themselves. Holes on separate anions were mostly tried only with parallel spins, so their net spin is undecided.", "known_error": "Against 60 measured levels of pairs, most of them in Si and none a deep one in an oxide, this method's HSE06 missed by 0.09 eV on average and by at most 0.42, so close levels or spins may be in the wrong order, and 14 of the 60 came out metastable or at or beyond a band's edge. Against 18 measured binding energies HSE06 missed by 0.21 eV on average and by at most 0.74, nearly always binding too strongly. Other functionals' values weren't checked against measurements. Levels in wide-gap oxides and nitrides are probably less sure, since they move with the share of exact exchange. The large cell moved about 95% of r²SCAN's levels and bindings by 0.09 eV or less, though it tends to move a layered host's further. Searching 61 defects again, with three times the random moves, found a lower state in HSE06 for 5 of them, by 0.2 to 0.5 eV, and at 7 of 183 stable charges.", "definitions": "The two parts are nearest neighbours of their kinds of site, and an interstitial lies beside its partner or on an atom beside it. A binding energy is the separate parts' energy less the pair's, so it's positive where they attract. At a fixed charge the parts share it in the cheapest way that their counted states allow, which may leave a hole (h⁺) or an electron (e⁻) to the crystal. At a given Fermi level each has its own stable charge, and electrons come and go at that level. A neutral defect is the lowest of its neutral state and its charged ones with their carriers given to the crystal, at the band's edge or self-trapped. Each charge has the lowest sites, shape and spin that were found for it, so a level may join states on unlike sites. Levels are thermodynamic. Stable charges, structures and unlabelled values are HSE06's. A level at or just beyond an edge is of a localised state, and may lie inside the real gap, above all where HSE06's is too narrow. Another functional's values are for the same charges, from its own valence band, and may lie outside its own gap. They're left out where no such state was obtained in it, or its lowest isn't counted. A state isn't counted if a carrier has over 30% of its weight spread on the far half of the atoms, so shallow, hydrogen-like levels are missing, and such a donor or acceptor shows as charged across the gap. Nor is one in which the host breaks down at an extreme charge, by joining its anions with more holes than the parts bring or by further atoms leaving their sites, though most that have a milder charge's shape do count, as do most pairs with v_O at +2. Such states weren't searched in full. A state's energy is its cell's less the perfect cell's, with its electrons exchanged at the valence band's top and no reservoir for its atoms. Its nearest atoms are in Å from its middle. An atom's moment is the spin in its share of the cell, which can be a neighbour's dangling bond's. A small v is a vacancy.", "notes_with_values_in_HSE06_unless_they_name_another_method": [], "band_gap_eV": {"HSE06": 3.2, "r2SCAN": 2.35}, "binding_energies": {"at_fixed_charge": [{"reaction": "Sn_Ga(+1) + H_i(+1) → Sn_Ga–H_i(+2)", "binding_eV": {"HSE06": -0.49, "r2SCAN": -0.48, "r2SCAN_in_the_large_cell": -0.47}}, {"reaction": "Sn_Ga(+1) + H_i(-1) → Sn_Ga–H_i(0)", "binding_eV": {"HSE06": 0.98, "r2SCAN": 0.97, "r2SCAN_in_the_large_cell": 0.98}}], "by_fermi_level_in_HSE06": [{"fermi_level": "the valence band's top", "reaction": "Sn_Ga(+1) + H_i(+1) → Sn_Ga–H_i(+2)", "binding_eV": {"HSE06": -0.49}}, {"fermi_level": "mid-gap", "reaction": "Sn_Ga(+1) + H_i(+1) → Sn_Ga–H_i(+2)", "binding_eV": {"HSE06": -0.49}}, {"fermi_level": "the conduction band's bottom", "reaction": "Sn_Ga(+1) + H_i(-1) → Sn_Ga–H_i(0)", "binding_eV": {"HSE06": 0.98}}], "between_neutral_defects_in_HSE06": {"binding_eV": {"HSE06": 1.71}, "with_their_carriers_in_the_crystal": ["Sn_Ga(+1)", "H_i(+1)"]}}, "stable_charges_in_HSE06": [2, 0], "charge_transition_levels": [{"transition": "(+2/0)", "above_valence_band_eV": {"HSE06": 2.1, "r2SCAN": 1.49, "r2SCAN_in_the_large_cell": 1.5}, "below_conduction_band_in_HSE06_eV": 1.1}], "levels_of_metastable_charges_between": [{"transition": "(+2/+1)", "above_valence_band_eV": {"HSE06": 2.56, "r2SCAN": 1.94}, "below_conduction_band_in_HSE06_eV": 0.63}, {"transition": "(+1/0)", "above_valence_band_eV": {"HSE06": 1.63, "r2SCAN": 1.04}, "below_conduction_band_in_HSE06_eV": 1.57}], "parts_alone": {"Sn_Ga": {"stable_charges_in_HSE06": [1], "charge_transition_levels": []}, "H_i": {"stable_charges_in_HSE06": [1, -1], "charge_transition_levels": [{"transition": "(+1/-1)", "above_valence_band_eV": {"HSE06": 2.83, "r2SCAN": 2.22, "r2SCAN_in_the_large_cell": 2.22}, "below_conduction_band_in_HSE06_eV": 0.37}], "levels_of_metastable_charges_between": [{"transition": "(0/-1)", "above_valence_band_eV": {"HSE06": 2.01, "r2SCAN": 1.48}, "below_conduction_band_in_HSE06_eV": 1.18}]}}, "states": [{"method": "HSE06", "charge": 2, "stable_for_fermi_levels_eV": [0.0, 2.1], "net_spin_μB": 0, "structure": "One Sn lies on a 4-fold site of Ga, with 4 N at 2.03 to 2.06 Å. One H lies between the sites, with 1 N at 1.03 Å. Those two atoms are 2.86 Å apart.", "energy_eV": {"HSE06": -2260.994}, "of_which_Kumagai_Oba_correction_eV": 0.825, "nearest_atoms": ["Sn -0.84 -0.81 -0.83", "H 0.84 0.81 0.83", "N 0.75 1.80 1.09", "Ga 2.52 1.01 1.88", "N -2.50 -1.77 -1.48", "N 0.84 -1.76 -1.47", "N -0.83 1.12 -1.49", "N -0.83 -0.80 1.23", "Ga -0.96 1.05 1.88", "Ga 0.79 2.03 -0.94", "N 2.36 -0.78 1.16"], "next_state_found": {"method": "HSE06", "higher_by_eV": {"HSE06": 0.03}, "net_spin_μB": 0, "structure": "One Sn lies on a 4-fold site of Ga, with 4 N at 2.02 to 2.05 Å and 1 H at 2.61 Å. One H lies between the sites, with 1 N at 1.01 Å. Those two atoms are 2.61 Å apart. Of the host's other atoms, these have drawn apart: Ga–N from 1.95 to 2.93 Å."}}, {"method": "HSE06", "charge": 1, "stable_for_fermi_levels_eV": null, "net_spin_μB": 1, "structure": "One Sn lies on a 4-fold site of Ga, with 4 N at 2.07 to 2.54 Å. One H lies between the sites, with 1 N at 1.03 Å. Those two atoms are 3.57 Å apart. Its largest moments, in μB, are 0.38 on Sn, 0.13 on N, 0.10 on N, 0.10 on N and 0.10 on N.", "energy_eV": {"HSE06": -2258.43}, "of_which_Kumagai_Oba_correction_eV": 0.26}, {"method": "HSE06", "charge": 0, "stable_for_fermi_levels_eV": [2.1, 3.2], "net_spin_μB": 0, "structure": "One Sn lies on a 4-fold site of Ga, with 1 H at 1.82 Å and 4 N at 2.07 to 2.10 Å. One H lies between the sites, with 1 Sn at 1.82 Å, 2 Ga at 1.93 Å and 2 N at 2.28 to 2.29 Å. Those two atoms are 1.82 Å apart.", "energy_eV": {"HSE06": -2256.798}, "of_which_Kumagai_Oba_correction_eV": 0, "nearest_atoms": ["Sn -0.73 -0.42 -0.33", "H 0.73 0.42 0.33", "Ga 2.31 -0.46 -0.35", "Ga 0.76 2.23 -0.34", "N -0.92 1.49 -1.11", "N 0.82 -1.54 -1.11", "N -0.91 -0.52 1.74", "N -2.46 -1.41 -1.01", "N 2.36 -0.52 1.63", "N 0.73 2.31 1.63", "N 2.38 1.37 -1.05", "Ga 2.32 1.34 2.23", "Ga 0.76 -1.42 2.26", "Ga -0.85 1.37 2.27"], "next_state_found": {"method": "HSE06", "higher_by_eV": {"HSE06": 0.46}, "net_spin_μB": 0, "structure": "One Sn lies on a 4-fold site of Ga, with 4 N at 2.14 to 2.71 Å. One H lies between the sites, with 1 N at 1.02 Å. Those two atoms are 3.73 Å apart."}}], "search": {"charges_tried": [-2, -1, 0, 1, 2, 3, 4], "r2SCAN_relaxations_in_the_small_cell": 385, "r2SCAN_relaxations_in_the_main_cell": 31, "HSE06_relaxations": 12}, "host_crystal": {"lattice": "relaxed in r²SCAN", "primitive_cell_Å": ["3.1830 0.0000 0.0000", "-1.5915 2.7566 0.0000", "0.0000 0.0000 5.1833"], "atoms_Å": ["Ga 0.0000 1.8377 0.0001", "Ga 1.5915 0.9189 2.5917", "N 0.0000 1.8377 1.9530", "N 1.5915 0.9189 4.5447"], "static_permittivity_in_r2SCAN_xx_yy_zz": [9.6, 9.6, 10.6], "supercells": {"small": {"atoms": 72, "nearest_image_Å": 9.9}, "main": {"atoms": 156, "nearest_image_Å": 12.6, "matrix": [[3, -1, 1], [-2, -3, 2], [1, -2, -2]], "k_point": [0.23, 0.27, 0.25]}, "large": {"atoms": 312, "nearest_image_Å": 16.4}}}, "run_times": ["search of many r²SCAN relaxations, four at a time, in the small cell, 11 runs (72 to 73 atoms): 705 to 1,414 s each on 16 vCPUs (AMD EPYC).", "r²SCAN relaxation, in the main cell, 32 runs: 49 to 266 s each on 8 vCPUs (AMD EPYC, Intel Xeon).", "HSE06 band edges, in the primitive cell (4 atoms): 11 s on 32 vCPUs (AMD EPYC).", "r²SCAN band edges, in the primitive cell, 2 runs (4 atoms): 6 to 9 s each on 32 vCPUs (AMD EPYC).", "HSE06 relaxation, in the main cell, 13 runs: 6 to 14 s each on one H100.", "r²SCAN relaxation, in the large cell: 58 s on 32 vCPUs (AMD EPYC).", "r²SCAN relaxation, in the large cell, 2 runs: 6 s each on one H100."]}